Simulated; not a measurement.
{"formula": "RaAg2GeS4", "space_group": "I-42m", "property": "relaxed structure and formation energy", "method": {"name": "r²SCAN", "program": "dft", "known_error": "On compounds other than oxides and halides in our tests, it missed measured formation enthalpies by 0.06 eV per atom and volumes by 1.6% on average."}, "notes": ["A learned potential took the relaxation's first steps, and DFT finished it. No distortion of lower symmetry was looked for, except any that an order of spins or orbitals brings, so the crystal may be unstable against one.", "The values with spin–orbit coupling rest on a further run, with no atom moved. All the others leave it out.", "The hull is built from a list of measured and predicted phases of these elements, in the same method. Most of those were relaxed by a learned potential and then loosely by DFT, which in a few left the potential's cell as it was.", "In our tests the cohesive energies of 22 transition metals missed by 0.4 eV per atom on average, and a compound carries its elements' errors in proportion.", "Our list of phases has no other structure of this formula, so none was compared.", "Nearly all the compounds of Ra from which the hull is built are copies of like elements' compounds, so a missing competing phase is likelier than usual.", "Radium has no stable isotope, so this crystal is radioactive.", "r²SCAN puts Cu's and Ag's filled d levels too high, so such a compound's gap is typically 0.6 to 1.1 eV too narrow, and can close."], "values": {"formation_energy_eV_per_atom": -0.905, "energy_above_hull_meV_per_atom": 0, "cohesive_energy_eV_per_atom": 3.77, "band_gap_eV": 1.09, "gap_is_direct": false, "least_direct_gap_eV": 1.71, "density_g_per_cm3": 5.45, "volume_Å3_per_atom": 24.47, "magnetic_order": "none", "formation_energy_with_spin_orbit_eV_per_atom": -0.903, "band_gap_with_spin_orbit_eV": 1.09, "least_direct_gap_with_spin_orbit_eV": 1.71, "dimensions_of_bonding": 3, "is_polar": false, "nearest_neighbours_Å": {"Ge–S": 2.22, "Ag–S": 2.62, "Ra–S": 3.29}, "neighbours": {"Ag": "4 S at 2.62 Å [AgS₄, with angles of 95 and 144°]", "Ra": "8 S (4 at 3.29 and 4 at 3.42 Å) [RaS₈ triangular dodecahedron]", "Ge": "4 S at 2.22 Å [GeS₄ tetrahedron]", "S": "1 Ge at 2.22 Å, 2 Ag at 2.62 Å and 2 Ra at 3.29 and 3.42 Å"}, "lowest_mixture_of_other_formulas": [{"formula": "Ag8GeS6", "space_group": "Pna2_1", "share_of_atoms": 0.469, "formation_energy_eV_per_atom": -0.225, "structure_is_from": "the Materials Project"}, {"formula": "RaGeS3", "space_group": "P2_1/c", "share_of_atoms": 0.312, "formation_energy_eV_per_atom": -1.306, "structure_is_by_analogy": true}, {"formula": "Ra2GeS4", "space_group": "P2_1/m", "share_of_atoms": 0.219, "formation_energy_eV_per_atom": -1.661, "structure_is_by_analogy": true}], "energy_above_that_mixture_meV_per_atom": -28}, "structure": {"cell": {"a": 6.841, "c": 8.367}, "sites": [["Ag", "4d", 0, 0.5, 0.25], ["Ra", "2a", 0, 0, 0], ["Ge", "2b", 0, 0, 0.5], ["S", "8i", 0.1874, 0.1874, 0.3467]], "relaxed_in": "r²SCAN", "before_relaxation": {"source": "a calculated one, made by putting other elements into a structure from the Materials Project or the Crystallography Open Database, with its cell estimated from like compounds, by learned potentials and a fit to DFT's volumes", "space_group": "I-42m", "cell": {"a": 6.889, "c": 8.372}, "sites": [["Ag", "4d", 0, 0.5, 0.25], ["Ra", "2a", 0, 0, 0], ["Ge", "2b", 0, 0, 0.5], ["S", "8i", 0.1863, 0.1863, 0.3473]]}}, "notes_on_the_results": {"notes": ["Through its 4 S, Ag shares edges with 4 Ra, and corners with 4 Ag (Ag–S–Ag 135°) and 4 Ge. Through its 8 S, Ra shares edges with 8 Ag and 2 Ge, and corners with 8 Ra and 4 Ge. Through its 4 S, Ge shares edges with 2 Ra, and corners with 8 Ag and 4 Ra.", "The formation energy is relative to fcc Ag, bcc Ra, diamond Ge and orthorhombic S₈.", "The relaxed crystal is itself among the listed phases, one built by analogy with a form of BaAg₂GeS₄.", "No moments survive from a start with parallel spins.", "The band gap is indirect, from the zone-boundary point k = (0, 0, 1) to Γ. The least direct gap lies at the zone-boundary point k = (0, 0, 1). Here k is in the reciprocal axes of the conventional cell."]}, "run_times": {"relaxation_and_ground_state": ["The learned potential PET-MAD, first guess at the structure, which DFT may not use (8 atoms): 16 s on 4 vCPUs (Intel Xeon).", "r²SCAN single point, 3 runs (8 atoms): from 7 s (3×3×3 k-mesh) to 32 s (75 k-points, spin-polarised) on 4 vCPUs (Intel Xeon), summing to 58 s.", "r²SCAN relaxation (8 atoms, 75 k-points, 5 steps): 51 s on 4 vCPUs (Intel Xeon).", "r²SCAN single point with band energies, 2 runs (8 atoms, 75 k-points): 14 s (bands at 13 k-points) and 30 s (bands at 59 k-points) on 4 vCPUs (Intel Xeon).", "r²SCAN+SOC single point with band energies (8 atoms, 3×3×3 k-mesh, bands at 7 k-points): 45 s on 4 vCPUs (Intel Xeon).", "Together these used 14 vCPU-minutes."]}}